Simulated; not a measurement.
{"formula": "CrCoB3", "space_group": "Cmcm", "property": "plasma frequency and Fermi velocity", "method": {"name": "r²SCAN", "program": "The DFT code and BoltzTraP2 26.3.1", "known_error": "In our tests on 28 metals, its plasma frequencies missed the measured ones by 13% in the median and were mostly too high, most of all in the magnets Fe and FeSn, at 1.7 and 2.6 times the measured."}, "notes": ["BoltzTraP2 interpolated the bands from 980 irreducible k-points. The sums over the Fermi surface are at 300 K, without spin–orbit coupling. The plasma frequency is Drude's, unscreened. All electrons are taken to have one mean free path λ, which isn't calculated. Correlations that make electrons heavier are left out.", "These are the figures of the magnetic order that is given, and can change much with that order.", "The remaining notes are on the crystal's structure and ground state.", "r²SCAN puts the magnetic metals Cr, Fe and Co too low in energy beside many of their compounds, so one that has been made can seem unstable, most of all where that element is among its competing phases.", "r²SCAN can give a metal moments that are too large, or that the real one lacks, and can choose the wrong order."], "values": {"plasma_frequency_eV": 2.63, "rms_fermi_velocity_1e5_m_per_s": 2.41, "resistivity_times_mean_free_path_1e-16_ohm_m2": 18.4, "lowest_plasma_frequency_eV": 2.22, "highest_plasma_frequency_eV": 3.21, "resistivity_times_mean_free_path_along_best_axis_1e-16_ohm_m2": 13.7, "resistivity_times_mean_free_path_along_worst_axis_1e-16_ohm_m2": 22.4}, "structure": {"cell": {"a": 2.961, "b": 17.346, "c": 2.988}, "sites": [["Cr", "4c", 0, 0.0739, 0.25], ["Co", "4c", 0, 0.7958, 0.25], ["B", "4c", 0, 0.3761, 0.25], ["B", "4c", 0, 0.4751, 0.25], ["B", "4c", 0, 0.6785, 0.25]], "relaxed_in": "r²SCAN", "starting_structure": "a calculated one, made by putting other elements into a structure from the Materials Project or the Crystallography Open Database and relaxing it with the learned potential PET-OMat"}, "ground_state": {"method": "r²SCAN", "program": "dft", "energy_above_hull_meV_per_atom": 6, "magnetic_order": "antiferromagnetic"}, "notes_on_the_results": {"notes": ["The plasma frequency is 3.21 eV along a, 2.35 along b and 2.22 along c, with a root mean square of 2.63. On their own k-mesh, these sums have 0.35 states per eV and atom at the Fermi level.", "The resistivity times λ is 13.7 × 10⁻¹⁶ Ω m² along a, 22.1 along c and 22.4 along b, with a harmonic mean of 18.4."]}, "run_times": {"this_property": ["r²SCAN single point with band energies, 6 runs (20 atoms, 616 k-points, spin-polarised): from 33 s (bands at 131 k-points) to 52 s (bands at 490 k-points) on 16 vCPUs, summing to 4.2 min.", "BoltzTraP2, band interpolation and Boltzmann transport, 3 runs (20 atoms, 14 bands): from 5 s (131 irreducible k-points) to 8 s (980 irreducible k-points) on 4 vCPUs (Intel Xeon), summing to 18 s.", "Together these used 69 vCPU-minutes."]}}